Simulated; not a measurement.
{"formula": "BaSr2Ag2Sn2", "space_group": "R-3m", "property": "optical response and colour of a metal", "method": {"name": "r²SCAN", "program": "dft", "known_error": "In our tests on 21 metals, its reflectance near 633 nm missed the measured one by 4 percentage points in the median, but by 19 to 28 in copper, TiN and AuAl₂, and in an earlier test by 38 in VN."}, "notes": ["The spectrum is that of independent particles, without local fields or spin–orbit coupling. The free electrons' damping isn't calculated, but taken as 0.1 eV. The transitions between bands are smeared by 0.1 eV, and their lifetimes, which would smooth peaks and dips, are left out.", "A reflectance is a flat surface's at normal incidence, and the colour is that of its mirror reflection in daylight. They and ε are means over polarisations. The film is free-standing and has that mean ε, and the sunlight is AM1.5G. The sphere is far smaller than the wavelength, and a value for a range is a mean over photon energy. The dip is the lowest clear local minimum from 390 to 750 nm, and its place is only rough.", "r²SCAN puts the filled d bands of Ag too high, so any transitions from them begin too low, in a true metal by some tenths of an eV."], "caution": "Some of these results are doubtful; see the notes after them.", "structure": {"cell": {"a": 5.058, "c": 30.967}, "sites": [["Ba", "3a", 0, 0, 0], ["Sr", "6c", 0, 0, 0.1268], ["Ag", "6c", 0, 0, 0.408], ["Sn", "6c", 0, 0, 0.254]], "relaxed_in": "r²SCAN", "starting_structure": "a calculated one from the Alexandria database"}, "values": {"unscreened_plasma_energy_of_free_electrons_eV": null, "polarisation_of_plasmon_and_onset": "none, as they are those of the mean ε", "lowest_plasmon_eV": null, "interband_onset_eV": null, "reflectance_percent": {"450 nm": 46, "550 nm": 50, "633 nm": 49, "650 nm": 49}, "permittivity_at_633_nm": {"ε1": 6.7, "ε2": 18}, "dip_in_reflectance": {"wavelength_nm": 410, "reflectance_percent": 41}, "interband_ε2": {"0.5 eV": 0.95, "0.75 eV": 5.2, "1 eV": 7.8, "1.25 eV": 6.8, "1.5 eV": 12, "2 eV": 18, "3 eV": 10, "5 eV": 5.2}, "colour_CIELAB": {"L*": 76, "a*": -4, "b*": 3, "C*": 5}, "sunlight_absorbed_by_an_opaque_piece_percent": 55, "daylight_through_a_10_nm_film_percent": 25, "width_of_hyperbolic_range_eV": 0.0, "absorption_of_a_small_sphere_in_water_um2_per_um3": {"400 to 700 nm": 16, "700 to 1350 nm": 2.3}, "mean_interband_ε2_from_800_to_2500_nm": 6.6}, "ground_state": {"method": "r²SCAN", "program": "dft", "energy_above_hull_meV_per_atom": 45, "magnetic_order": "none"}, "notes_on_the_results": {"notes": ["In this method it is a semimetal, whose few free carriers depend on how the Fermi level is smeared. Their plasma energy comes out about 0.9 eV, which is too rough to count as a value, and the plasmon gets none either.", "Up to 8 eV, the mean ε₂ of the transitions between bands has local peaks of 25 at 1.8 eV and 13 at 3.3 eV. It is already over 1 at 0.3 eV, the lowest energy that is looked at, so no onset is given.", "At 633 nm, by axis, ε is 3.4 + 23i across c and 13 + 9.6i along c. Depending on the polarisation, it reflects 54% across c and 38% along c, a contrast of 15 points by the unrounded values.", "The absorption of a small sphere of it in water has no strong, clear peak between 0.5 and 5 eV, but rises to 97 μm² per μm³ by 5 eV. The sphere's plasmon needs ε₁ near −3.5 and a small ε₂.", "From 2.32 eV to 2.94 eV, ε₁ is negative for one polarisation and positive for another, and that is the widest of several such stretches. But to count as hyperbolic it has to be larger in size than ε₂ in both, and no such range is 0.05 eV wide. Within that stretch it comes nearest at 2.64 eV, where ε is −3.4 + 12i across c and 4.1 + 15i along c.", "The remaining notes are on the crystal's structure and ground state.", "The ground state's bands, in r²SCAN, touch or overlap only slightly, and that functional can close a real gap."]}, "run_times": {"this_property": ["r²SCAN single point with independent-particle optics (7 atoms, 338 k-points, 169-point k-mesh for the optics, 126 bands, k·p interpolation between the k-points): 58 s on 4 vCPUs (Intel Xeon)."]}}